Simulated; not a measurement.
{"formula": "Mg2NiAuN", "space_group": "P4/mmm", "property": "orbital make-up of the electronic states", "method": {"name": "r²SCAN, with Löwdin's projections of the states", "program": "our DFT code", "known_error": "In our tests on 61 crystals, our DFT code and VASP agreed within 0.05 eV on a centre and 1 point on a share nine times in ten, but another choice of orbitals often changes a share by 10 to 60% of itself, and typically moves a centre by 0.1 eV, or by 0.3 for an early metal's d and 0.7 for a metal's p."}, "notes": ["Our DFT code projects the states on free atoms' orbitals, made orthogonal by Löwdin's method, and our own script averages over energy, so counts and shares are approximate.", "A shell's centre is the mean energy of the middle 80% of its filled states, over all its element's atoms, and its marks are the means around their 10% and 90% points. Its count includes its share of the bonds, so a formally empty shell has one too.", "What a shell has below the lowest energy that is counted, as in the 2s bands of N, O and F, is left out, so its count can be short.", "Energies are from the Fermi level, and states are counted down to −12 eV. A shell may have gaps between its marks, so its centre is a mean and needn't be a level. Weight in a distant band can pull a mark far out, and the centre too.", "Densities of states are of both spins, and are converged to about 5%, except beside narrow peaks and in dips. Those at the Fermi level are averaged over about 0.1 eV, so beside a steep edge they take in its tail.", "The rest of the states lies in shells that aren't named, such as most elements' outer s, or in no orbital, as between the atoms. Most metals' empty p shells aren't projected on, so their neighbours' counts and shares take in part of that weight.", "These states are calculated without spin–orbit coupling, which would split Au 5d.", "The remaining notes are on the crystal's structure and ground state.", "r²SCAN can give a metal moments that are too large, or that the real one lacks, and can choose the wrong order."], "structure": {"cell": {"a": 4.332, "c": 3.654}, "sites": [["Mg", "2e", 0, 0.5, 0.5], ["Ni", "1a", 0, 0, 0], ["Au", "1c", 0.5, 0.5, 0], ["N", "1b", 0, 0, 0.5]], "relaxed_in": "r²SCAN", "starting_structure": "a calculated one from the Alexandria database"}, "values": {"filled_shells": {"Ni 3d": {"electrons_per_atom": 8.7, "centre_eV": -2.1, "lower_mark_eV": -4.9, "upper_mark_eV": -0.8}, "Au 5d": {"electrons_per_atom": 9.8, "centre_eV": -4.99, "lower_mark_eV": -5.7, "upper_mark_eV": -4.1}, "N 2p": {"electrons_per_atom": 4.7, "centre_eV": -4.85, "lower_mark_eV": -6.9, "upper_mark_eV": -1.4}}, "states_at_the_fermi_level_per_eV_per_atom": 0.17, "mean_states_per_eV_per_atom_in_ranges_from_the_fermi_level": {"−1.5 to 0 eV": 0.54, "−0.3 to 0 eV": 0.26, "0 to 0.3 eV": 0.21, "0 to 1.5 eV": 0.32}, "shares_at_the_fermi_level_percent": {"Ni 3d": 45, "N 2p": 19, "Au 5d": 2, "the rest": 34}, "states_at_the_fermi_level_per_eV_per_atom_of_its_element": {"Ni 3d": 0.37, "Au 5d": 0.014, "N 2p": 0.16}}, "ground_state": {"method": "r²SCAN", "program": "our DFT code", "energy_above_hull_meV_per_atom": 109, "magnetic_order": "antiferromagnetic"}, "notes_on_the_results": {"notes": ["Within 1.5 eV of the Fermi level the density of states, per eV and atom and averaged over about 0.1 eV, is highest (1.01) at the lower end of that range. Within 1.5 eV of the Fermi level it is lowest (0.15) at +0.05 eV."]}, "run_times": {"this_property": ["Our DFT code, r²SCAN single point with density of states (10 atoms, 320 k-points, 2,160-point k-mesh for the density of states, spin-polarised): 55 s on 16 vCPUs (AMD EPYC)."]}}